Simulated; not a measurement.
{"formula": "RbBiS2", "space_group": "R-3m", "property": "band gap under pressure", "method": {"name": "r²SCAN+rVV10, from cells of slightly less and more volume with the shape and atoms relaxed, at 0 K", "program": "dft", "known_error": "In our tests of r²SCAN on nine mostly stiff crystals without moments, the gap's dE/d ln V was on average 1.0 eV from the measured one and its dE/dP 7 meV per GPa, though a soft crystal's error per GPa can be many times that."}, "notes": ["The slopes leave out spin–orbit coupling, which can change them.", "The remaining notes are on the crystal's structure and ground state.", "Without spin–orbit coupling, the gap in r²SCAN+rVV10 of a compound of Pb, Bi or Po can be far wider than the real one, as it is in PbTe and Bi₂Te₃.", "With spin–orbit coupling a gap in r²SCAN+rVV10 is usually too narrow, so it needn't be nearer the real one than the gap without."], "caution": "Some of these results are doubtful; see the notes after them.", "values": {"gap_slope_with_pressure_meV_per_GPa": 42.4, "gap_slope_with_log_volume_eV": -1.88, "least_direct_gap_slope_with_log_volume_eV": -0.43, "hydrostatic_bulk_modulus_GPa": 44.3}, "structure": {"cell": {"a": 4.131, "c": 23.009}, "sites": [["Rb", "3a", 0, 0, 0], ["Bi", "3b", 0, 0, 0.5], ["S", "6c", 0, 0, 0.2345]], "relaxed_in": "r²SCAN+rVV10", "starting_structure": "a calculated one from the Materials Project"}, "ground_state": {"method": "r²SCAN+rVV10", "program": "dft", "energy_above_hull_meV_per_atom": 0, "band_gap_eV": 1.69, "band_gap_with_spin_orbit_eV": 1.17, "magnetic_order": "none"}, "notes_on_the_results": {"notes": ["With 2% less and more volume (steps of 0.02 in ln V), and the shape and atoms relaxed, the pressure changes by +0.93 and −0.85 GPa, which is a bulk modulus of 44.3 GPa. Each 1% of volume changes a by 0.33% and c by 0.33%.", "The r²SCAN+rVV10 gap changes by +38 meV when squeezed and by −37 meV when stretched, so dE/d ln V is −1.88 eV and dE/dP is 42.4 meV per GPa.", "The least direct gap changes by +7 meV when squeezed and by −10 meV when stretched, so its dE/d ln V is −0.43 eV and its dE/dP is 9.8 meV per GPa.", "A slope of under 1 eV in the volume is within the method's error, so even its sign is unsure.", "The remaining notes are on the crystal's structure and ground state.", "Learned potentials relaxed some other structures of this formula and put them higher, and DFT didn't calculate them, so one may still be lower."]}, "run_times": {"this_property": ["r²SCAN+rVV10 relaxation in a fixed cell, 5 runs (4 atoms, 392 k-points): from 7 s (2 steps) to 13 s (3 steps) on 4 vCPUs (AMD EPYC), summing to 55 s.", "r²SCAN+rVV10 single point with band energies, 3 runs (4 atoms, 100 k-points, bands at 41 k-points): 5 s each on 4 vCPUs (AMD EPYC), summing to 15 s.", "Together these used 4.7 vCPU-minutes."]}}